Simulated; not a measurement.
{"formula": "Ti2Nb3Cu2", "space_group": "C2/m", "property": "magnetic moments under pressure", "method": {"name": "r²SCAN, from cells of slightly less and more volume with the shape and atoms relaxed, at 0 K", "program": "dft", "known_error": "In our tests of r²SCAN on three strongly magnetic metals, the net moment's fall with pressure was within 12% of the measured one in two of them, but three times too small in YFe₂, and in 29 crystals whose d ln m/d ln V was 1 or more, another meta-GGA found no magnetic order in half, and typically differed by a factor of two in the rest."}, "notes": ["The remaining notes are on the crystal's structure and ground state.", "r²SCAN can give a metal moments that are too large, or that the real one lacks, and can choose the wrong order."], "caution": "The crystal's structure or ground state is in some doubt; see the notes after the results.", "values": {"log_moment_slope_with_log_volume": 1.67, "hydrostatic_bulk_modulus_GPa": 146}, "structure": {"cell": {"a": 18.032, "b": 4.443, "c": 2.786, "beta": 90.7}, "sites": [["Ti", "4i", 0.1619, 0, 0.4388], ["Nb", "2a", 0, 0, 0], ["Nb", "4i", 0.4248, 0, 0.307], ["Cu", "4i", 0.2876, 0, 0.9702]], "relaxed_in": "r²SCAN", "starting_structure": "a calculated one from the Alexandria database"}, "ground_state": {"method": "r²SCAN", "program": "dft", "energy_above_hull_meV_per_atom": 86, "magnetic_order": "ferromagnetic", "kind_of_order_is_decided_in_this_method": false}, "notes_on_the_results": {"notes": ["With 2% less and more volume (steps of 0.02 in ln V), and the shape and atoms relaxed, in the same magnetic order, the pressure changes by +3.03 and −2.80 GPa, which is a bulk modulus of 146 GPa. Each 1% of volume changes a by 0.27%, b by 0.30% and c by 0.43%, and the angles too.", "The integral of the spin density's size, which is 0.31 μB per atom, changes by −3.27% when squeezed and by +3.43% when stretched, so d ln m/d ln V is 1.67. The net moment changes by −0.039 and +0.040 μB per formula unit.", "The remaining notes are on the crystal's structure and ground state.", "The magnetic order is undecided, since the lowest states are too close to rank with confidence."]}, "run_times": {"this_property": ["r²SCAN relaxation in a fixed cell, 9 runs (7 atoms, 768 k-points, spin-polarised): from 26 s (1 step) to 2.8 min (4 steps) on 16 vCPUs (Intel Xeon), summing to 9.5 min."]}}